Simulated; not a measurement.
{"material": "amorphous SiO₂/largely crystalline HfO₂ with an oxide layer of 75% Ga and 25% Al", "family": "dipole layers between amorphous silica and largely crystalline hafnia", "design": {"dopant": "Al", "codopant": "Ga", "share": 75}, "added_cations_1e14_per_cm2": {"Al": 1.81, "Ga": 5.44}, "method": "Learned potentials made this structure. NEP89 quenched the two films, and PET-MAD relaxed them, and then, with every mass set to 25 u, melted the middle of the stack at 5000 K, held it at 3200 K for 4.5 ps, cooled it to 1400 K in 9 ps and then to 100 K, and relaxed it. r²SCAN at 500 eV (PAW, Γ point, dipole correction) then relaxed it for up to 12 steps, towards 0.12 eV/Å. Atoms tagged 0 stayed where the potentials put them, and those tagged 2 moved as one body. The undoped stacks' and crystalline oxides' values were calculated beforehand in the DFT code, with the same PAW files. A threshold shift is the vacuum step of a blank, which is the same stack with a layer of HfO₂, less this stack's.", "check_against_measurements": "This method missed its check: for six elements, differences between mean shifts were 0.32 V off, where 0.25 was allowed and predicting no change gives 0.44. That supports a large change's direction, and not its size. The other quantities are unchecked. Measured with Al alone, in other stacks: +40 mV for each 10¹⁴/cm² (Suarez-Segovia et al., IEEE Electron Device Letters), and +0.12 V for 0.56 nm of its oxide (Zheng et al., IEEE Transactions on Electron Devices, 2022). No measured shift was compared for Ga.", "limits": "There is no silicon channel, gate metal or fixed charge, and the layer was put at the interface by hand. The potentials have no explicit long-range electrostatics. PET-MAD's energies favour large dipoles more than r²SCAN's do, so it probably exaggerates differences between layers. The slab's free faces can set its gap. The melt's height is fixed by an assumed volume for each oxide, which the added thickness mostly repeats.", "note": "This is one small glass. Its step scatters from glass to glass by 0.6 to 1.2 V, depending on the layer, so only the mean of many is a prediction. A state's shares are as the DFT code divides it among the atoms, and another division would give other shares.", "zero_of_the_shifts": "The blank only adds HfO₂ to HfO₂, which should shift nothing, yet its vacuum step lies 0.26 ± 0.05 V from that of the stack with no layer, for an unknown cause. So the zero of these shifts is unsure by about that much, and those from the blank were mostly more negative than the measured ones.", "threshold_shift_of_all_cells_V": {"mean": 0.098, "standard_error": 0.073, "cells": 128, "mean_from_the_stack_with_no_layer": 0.363}, "r2SCAN": {"vacuum_step_hafnia_less_silica_eV": -1.808, "slab_gap_eV": 3.899, "highest_filled_state_shares": {"O": 0.94, "Si": 0.0, "Hf": 0.05, "Ga": 0.0, "Al": 0.0}, "lowest_empty_state_shares": {"O": 0.43, "Si": 0.0, "Hf": 0.54, "Ga": 0.02, "Al": 0.0}, "threshold_shift_V": 0.381, "largest_force_left_eV_per_angstrom": 0.085, "dopants": {"Al": {"effective_coordination_number": 4.23, "oxygen_bond_angstrom": 1.796, "share_of_its_oxygens_on_Si": 0.67, "share_of_its_oxygens_on_Hf": 0.56}, "Ga": {"effective_coordination_number": 4.35, "oxygen_bond_angstrom": 1.892, "share_of_its_oxygens_on_Si": 0.43, "share_of_its_oxygens_on_Hf": 0.61}}, "Si_O_Si_bridges": 40, "oxygens_on_one_Si": 16, "O_O_bonds": 0}, "structure_from_the_learned_potentials": {"cell_angstrom": [10.5, 10.5, 29.0], "elements": "O Si Si Si O O O Si O O O Si Si O Si O Si Si Si O Si O O Si O O O Si Si O O O O O Si O O Si O O Si O O O O Si O O Si O O O O Si O Si O O O Si Si O O Si O O O O O O O O O O O O O O O Hf O O O Hf O O O Hf O O Hf O Hf O O O O Hf O O O Hf O O Hf O O Hf Hf Hf O O O Hf O Hf O O O O O Hf Hf Hf Hf O O O Hf Hf O O Hf O O O Hf Hf Hf O Hf O O O Ga O O O Ga Ga O O O O O Al Ga Ga O Al Ga O O O", "tags": "00111100000110111001000110100110001110100111110011010100111110001101111012212111111212121221211121122221122121122121221212122111122212221121222111111111111111111111", "positions_angstrom": [[3.377, 3.662, 6.142], [4.443, 4.417, 7.126], [7.247, 6.641, 9.288], [2.608, 3.75, 14.774], [7.31, 4.342, 17.594], [9.042, 4.345, 15.619], [4.053, 10.207, 8.591], [3.452, 9.07, 7.588], [10.32, 10.194, 5.956], [0.429, 7.787, 7.239], [9.6, 4.135, 7.454], [3.124, 9.504, 12.525], [4.376, 0.457, 10.01], [0.727, 4.237, 5.499], [4.613, 4.796, 12.534], [3.577, 1.825, 9.882], [0.468, 7.985, 11.67], [1.226, 7.245, 8.588], [0.24, 4.218, 8.572], [6.194, 4.398, 12.864], [5.361, 7.169, 7.071], [0.87, 9.965, 8.411], [9.397, 2.346, 5.465], [8.485, 9.166, 10.598], [0.663, 1.356, 10.276], [4.699, 8.564, 6.684], [8.085, 0.802, 12.64], [9.644, 3.925, 5.867], [10.428, 0.563, 9.086], [3.011, 2.164, 14.771], [9.044, 10.367, 9.648], [4.219, 6.012, 7.004], [7.773, 5.666, 8.098], [6.551, 6.678, 6.079], [0.605, 2.868, 10.899], [4.443, 4.083, 11.119], [10.082, 3.714, 9.942], [0.819, 9.331, 6.911], [5.899, 2.836, 15.253], [2.749, 7.837, 8.426], [1.814, 3.294, 6.345], [8.26, 7.842, 9.675], [3.412, 4.344, 13.51], [4.714, 6.383, 12.523], [8.807, 2.182, 14.648], [2.742, 6.186, 16.528], [6.019, 4.172, 6.734], [0.948, 5.666, 8.684], [6.615, 0.399, 11.971], [5.893, 0.852, 10.525], [9.992, 1.498, 7.833], [9.644, 8.937, 11.709], [1.41, 1.772, 5.935], [3.5, 3.405, 10.024], [2.364, 9.515, 6.46], [7.235, 5.285, 6.589], [1.82, 8.641, 12.214], [2.005, 3.658, 10.611], [0.708, 7.661, 10.093], [8.922, 0.607, 14.071], [7.267, 5.443, 12.252], [4.112, 3.984, 8.651], [5.928, 7.349, 8.598], [10.37, 1.303, 6.251], [7.128, 5.718, 10.658], [0.134, 2.865, 12.398], [1.483, 3.366, 7.943], [7.081, 9.392, 11.423], [3.669, 10.059, 11.141], [0.063, 6.857, 12.771], [1.168, 6.306, 16.916], [8.346, 4.826, 5.472], [10.277, 4.321, 17.856], [3.389, 5.316, 21.717], [10.388, 0.066, 21.714], [8.728, 1.331, 19.892], [6.888, 7.844, 21.527], [3.022, 4.608, 16.092], [1.084, 1.66, 16.46], [3.523, 7.909, 19.316], [5.228, 6.834, 19.936], [1.437, 1.479, 19.694], [3.494, 6.484, 17.931], [10.389, 3.842, 23.103], [1.915, 9.896, 16.003], [8.637, 2.549, 23.474], [8.551, 3.963, 19.897], [1.638, 1.179, 21.997], [9.268, 2.076, 17.502], [5.138, 7.801, 23.483], [3.389, 3.841, 23.1], [8.693, 7.157, 15.513], [5.14, 1.178, 21.997], [2.778, 10.454, 13.794], [1.638, 6.833, 19.901], [10.346, 9.898, 18.011], [3.387, 2.59, 21.514], [8.561, 0.255, 18.244], [5.194, 1.492, 19.868], [1.642, 4.989, 23.534], [3.388, 0.063, 21.711], [8.639, 6.434, 22.014], [1.638, 2.548, 23.468], [6.781, 1.709, 17.846], [3.718, 9.131, 15.419], [8.639, 10.245, 23.531], [10.389, 5.318, 21.722], [6.734, 8.12, 19.351], [10.388, 9.098, 23.11], [1.843, 0.178, 17.901], [7.301, 7.129, 17.694], [5.139, 2.548, 23.469], [10.381, 2.594, 21.516], [8.714, 5.787, 17.203], [5.139, 4.988, 23.533], [0.017, 8.399, 19.498], [10.38, 7.845, 21.528], [8.636, 7.802, 23.489], [1.866, 9.265, 19.42], [6.887, 2.592, 21.514], [4.956, 4.012, 19.354], [8.638, 1.182, 22.0], [6.716, 3.154, 19.416], [5.141, 6.43, 22.011], [6.89, 3.841, 23.102], [8.192, 10.132, 15.177], [5.178, 9.344, 19.523], [5.513, 0.748, 13.083], [5.134, 0.307, 18.065], [3.389, 9.097, 23.106], [6.891, 5.317, 21.719], [1.64, 10.244, 23.528], [10.153, 2.912, 19.435], [5.138, 10.244, 23.529], [1.636, 7.802, 23.481], [8.64, 4.99, 23.535], [7.531, 2.885, 16.225], [3.34, 2.884, 19.464], [6.889, 9.096, 23.109], [1.649, 4.034, 19.444], [1.639, 6.431, 22.011], [6.89, 0.064, 21.714], [3.386, 7.842, 21.526], [8.56, 9.071, 19.663], [9.069, 6.777, 13.762], [3.186, 7.213, 15.39], [4.913, 0.236, 15.926], [4.314, 8.742, 13.326], [1.023, 5.605, 18.627], [4.838, 1.528, 14.602], [0.934, 3.818, 14.773], [8.71, 4.992, 12.929], [3.455, 1.508, 17.97], [0.014, 0.409, 14.011], [6.952, 9.607, 17.616], [5.565, 7.531, 13.512], [9.722, 3.628, 13.751], [0.044, 3.163, 16.396], [3.666, 9.292, 17.619], [1.518, 0.744, 14.883], [7.382, 8.565, 15.984], [7.25, 6.942, 13.02], [9.787, 6.673, 18.77], [5.829, 8.092, 15.171]]}, "structure_after_r2SCAN": {"cell_angstrom": [10.5, 10.5, 29.0], "elements": "O Si Si Si O O O Si O O O Si Si O Si O Si Si Si O Si O O Si O O O Si Si O O O O O Si O O Si O O Si O O O O Si O O Si O O O O Si O Si O O O Si Si O O Si O O O O O O O O O O O O O O O Hf O O O Hf O O O Hf O O Hf O Hf O O O O Hf O O O Hf O O Hf O O Hf Hf Hf O O O Hf O Hf O O O O O Hf Hf Hf Hf O O O Hf Hf O O Hf O O O Hf Hf Hf O Hf O O O Ga O O O Ga Ga O O O O O Al Ga Ga O Al Ga O O O", "tags": "00111100000110111001000110100110001110100111110011010100111110001101111012212111111212121221211121122221122121122121221212122111122212221121222111111111111111111111", "positions_angstrom": [[3.377, 3.662, 6.142], [4.443, 4.417, 7.126], [7.256, 6.651, 9.264], [2.713, 3.773, 14.654], [7.441, 4.384, 17.394], [9.142, 4.404, 15.411], [4.053, 10.207, 8.591], [3.452, 9.07, 7.588], [10.32, 10.194, 5.956], [0.429, 7.787, 7.239], [9.6, 4.135, 7.454], [3.224, 9.479, 12.422], [4.48, 0.454, 9.963], [0.727, 4.237, 5.499], [4.732, 4.834, 12.468], [3.687, 1.825, 9.936], [0.549, 7.948, 11.65], [1.226, 7.245, 8.588], [0.24, 4.218, 8.572], [6.297, 4.409, 12.83], [5.361, 7.169, 7.071], [0.87, 9.965, 8.411], [9.397, 2.346, 5.465], [8.534, 9.115, 10.617], [0.72, 1.347, 10.241], [4.699, 8.564, 6.684], [8.188, 0.786, 12.532], [9.644, 3.925, 5.867], [10.428, 0.563, 9.086], [3.105, 2.188, 14.608], [9.085, 10.349, 9.711], [4.219, 6.012, 7.004], [7.773, 5.666, 8.098], [6.551, 6.678, 6.079], [0.677, 2.851, 10.866], [4.553, 4.092, 11.076], [10.123, 3.7, 9.952], [0.819, 9.331, 6.911], [5.974, 2.884, 15.1], [2.749, 7.837, 8.426], [1.814, 3.294, 6.345], [8.292, 7.83, 9.654], [3.509, 4.408, 13.415], [4.866, 6.414, 12.415], [8.911, 2.201, 14.503], [2.919, 6.208, 16.34], [6.019, 4.172, 6.734], [0.948, 5.666, 8.684], [6.71, 0.39, 11.881], [6.029, 0.798, 10.406], [9.992, 1.498, 7.833], [9.66, 8.821, 11.76], [1.41, 1.772, 5.935], [3.566, 3.401, 10.034], [2.364, 9.515, 6.46], [7.235, 5.285, 6.589], [1.907, 8.636, 12.128], [2.075, 3.646, 10.614], [0.696, 7.682, 10.065], [9.043, 0.623, 13.952], [7.351, 5.44, 12.174], [4.112, 3.984, 8.651], [5.928, 7.349, 8.598], [10.37, 1.303, 6.251], [7.137, 5.706, 10.598], [0.223, 2.812, 12.367], [1.483, 3.366, 7.943], [7.125, 9.339, 11.441], [3.796, 10.02, 11.062], [0.251, 6.786, 12.74], [1.35, 6.39, 16.72], [8.346, 4.826, 5.472], [10.436, 4.376, 17.627], [3.558, 5.374, 21.483], [10.557, 0.123, 21.48], [8.877, 1.388, 19.662], [7.056, 7.901, 21.292], [3.155, 4.603, 15.98], [1.216, 1.674, 16.292], [3.681, 7.95, 19.095], [5.399, 6.891, 19.711], [1.588, 1.533, 19.481], [3.692, 6.525, 17.721], [10.558, 3.9, 22.868], [2.055, 9.903, 15.852], [8.806, 2.606, 23.24], [8.719, 4.03, 19.667], [1.807, 1.237, 21.762], [9.402, 2.138, 17.301], [5.306, 7.859, 23.248], [3.558, 3.898, 22.865], [8.856, 7.2, 15.364], [5.309, 1.236, 21.762], [2.894, 10.46, 13.662], [1.801, 6.872, 19.668], [10.5, 9.947, 17.798], [3.556, 2.647, 21.279], [8.718, 0.294, 18.016], [5.364, 1.558, 19.641], [1.811, 5.046, 23.299], [3.557, 0.12, 21.477], [8.807, 6.492, 21.78], [1.806, 2.606, 23.233], [6.925, 1.742, 17.616], [3.862, 9.148, 15.27], [8.808, 10.303, 23.296], [10.558, 5.376, 21.487], [6.881, 8.187, 19.153], [10.556, 9.156, 22.875], [1.992, 0.22, 17.722], [7.46, 7.187, 17.493], [5.307, 2.605, 23.234], [10.55, 2.651, 21.281], [8.851, 5.815, 17.013], [5.308, 5.045, 23.298], [0.161, 8.446, 19.268], [10.548, 7.903, 21.294], [8.804, 7.86, 23.254], [2.018, 9.303, 19.223], [7.056, 2.649, 21.28], [5.128, 4.066, 19.141], [8.807, 1.239, 21.765], [6.883, 3.198, 19.194], [5.309, 6.488, 21.776], [7.059, 3.898, 22.868], [8.327, 10.182, 15.102], [5.33, 9.408, 19.346], [5.603, 0.804, 12.949], [5.284, 0.351, 17.866], [3.557, 9.154, 22.872], [7.059, 5.374, 21.484], [1.808, 10.301, 23.293], [10.309, 2.966, 19.211], [5.306, 10.301, 23.294], [1.804, 7.86, 23.246], [8.809, 5.047, 23.3], [7.622, 2.928, 16.028], [3.515, 2.948, 19.232], [7.057, 9.154, 22.874], [1.818, 4.084, 19.213], [1.807, 6.489, 21.776], [7.058, 0.121, 21.48], [3.555, 7.899, 21.291], [8.723, 9.139, 19.454], [9.197, 6.766, 13.629], [3.372, 7.21, 15.184], [5.048, 0.268, 15.752], [4.439, 8.749, 13.202], [1.178, 5.649, 18.4], [4.92, 1.572, 14.453], [1.053, 3.866, 14.644], [8.828, 4.994, 12.743], [3.605, 1.55, 17.766], [0.127, 0.404, 13.886], [7.083, 9.65, 17.451], [5.714, 7.572, 13.386], [9.824, 3.682, 13.641], [0.171, 3.168, 16.214], [3.835, 9.316, 17.438], [1.635, 0.744, 14.735], [7.535, 8.573, 15.856], [7.383, 6.937, 12.938], [9.931, 6.711, 18.571], [5.982, 8.146, 15.031]]}, "run_times": ["melt and quench of 2 cells with the learned potential PET-MAD, 64 runs (164 atoms): 2,758 to 4,999 s each on 4 vCPUs (AMD EPYC, Intel Xeon).", "r²SCAN relaxation, 128 runs (164 atoms): 114 to 558 s each on 16 vCPUs (AMD EPYC, Intel Xeon).", "HSE06 single point, 4 runs (164 atoms): 427 to 525 s each on 16 vCPUs (AMD EPYC)."]}